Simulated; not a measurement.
{"formula": "Ce15B8N25", "space_group": "R-3c", "property": "a calculation that gave no result", "of": "relaxed structure and ground state", "method": {"name": "vdW-DF2", "program": "VASP 6.6.1", "in_general": "The crystal is relaxed with density functional theory in VASP, a plane-wave PAW code, using vdW-DF2, a nonlocal van der Waals functional, with spin. DFT starts from a learned potential's guess (PET-MAD or PET-OMat) where that lies near the starting structure, and from the starting structure too where the guess goes far. A few collinear magnetic orders are tried wherever a moment survives, and the relaxation keeps the starting symmetry unless such an order lowers it. All this is at 0 K, for perfectly ordered crystals, without zero-point energy, spin–orbit coupling or a Hubbard U. VASP gives the energies, forces and stresses, and our own optimiser moves the atoms and the cell, with the stress corrected for the finite cutoff."}, "notes": ["Its times may leave out other runs that it had begun."], "structure": {"relaxed_in": null, "starting_structure": "a measured one from the Crystallography Open Database", "before_relaxation": {"space_group": "R-3c", "cell": {"a": 14.5, "c": 21.155}, "sites": [["Ce", "18e", 0.1494, 0, 0.25], ["Ce", "36f", 0.0018, 0.2597, 0.8373], ["Ce", "36f", 0.0161, 0.158, 0.0719], ["B", "12c", 0, 0, 0.165], ["B", "36f", 0.029, 0.469, 0.626], ["N", "6b", 0, 0, 0], ["N", "36f", 0.003, 0.207, 0.957], ["N", "36f", 0.0077, 0.4833, 0.4203], ["N", "36f", 0.0147, 0.1063, 0.8333], ["N", "36f", 0.044, 0.453, 0.821]]}}, "notes_on_the_results": {"notes": ["It was stopped before it finished."]}, "run_times": {"this_calculation": ["The learned potential PET-MAD, first guess at the structure, which DFT may not use (96 atoms): 20 s on 4 vCPUs (AMD EPYC).", "VASP, vdW-DF2 single point (96 atoms, 4 k-points, spin-polarised, light settings): 4.2 h on 32 vCPUs (AMD EPYC).", "The learned potential PET-OMat, finite-difference Hessian to precondition DFT's relaxation (96 atoms): 16 s on 4 vCPUs (Intel Xeon).", "VASP, vdW-DF2 relaxation, unfinished (96 atoms, 3×3×3 k-mesh, spin-polarised): 5.0 h on 32 vCPUs (AMD EPYC).", "Together these used 293 vCPU-hours."]}}